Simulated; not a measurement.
{"formula": "CdO", "space_group": "Fm-3m", "property": "point defect", "of": {"defect": "Cd vacancy"}, "method": {"name": "HSE06 supercell at one k-point, with the atoms relaxed from where r²SCAN left them after a search in PBEsol, and corrected for its size, with r²SCAN's changes of energy in a larger supercell of 128 atoms", "program": "VASP 6.6.1, with our DFT code for the band gap and the permittivities, our DFT code for the step to the valence-band top, and pydefect 0.10.1 for the correction", "known_error": "This sort of defect wasn't checked systematically, but donors' levels deeper than 0.1 eV were 0.3 eV from measured ones on average, and anion vacancies' 0.5 eV; those tests had no larger supercell, no relaxation in the hybrid and no host whose gap r²SCAN closes. Any check of this hybrid's levels against measurement, here or in the notes, used r²SCAN's step from the supercell's highest filled level to the valence-band top. None was repeated with the hybrid's own step, which is used here. That step is calculated in our DFT code, and is taken to be the same in VASP."}, "notes": ["Only the nearest neighbours are listed, so longer bonds may be left out.", "The remaining notes are on the crystal's structure and ground state.", "The gap of an oxide of Zn, Cd, In or tetravalent Sn in r²SCAN is often half the real one."], "caution": "Some of these results are doubtful; see the notes after them.", "values": {"host_band_gap_eV": 0.9, "stable_charges": null, "transition_levels": [{"charges": "+3/+2", "above_valence_band_eV": 0.18, "below_conduction_band_eV": 0.72}, {"charges": "+2/-2", "above_valence_band_eV": null, "below_conduction_band_eV": null}]}, "structure": {"cell": {"a": 4.706}, "sites": [["Cd", "4a", 0, 0, 0], ["O", "4b", 0.5, 0.5, 0.5]], "relaxed_in": "r²SCAN", "starting_structure": "a measured one from the Crystallography Open Database"}, "ground_state": {"method": "r²SCAN", "program": "our DFT code", "energy_above_hull_meV_per_atom": 0, "magnetic_order": "none"}, "notes_on_the_results": {"notes": ["Charges from +4 to −2 were calculated, in a supercell of 54 atoms whose images lie 10.0 Å apart. There, at one mean-value k-point, away from Γ, VASP relaxed 27 defect structures with PBEsol, and then, with r²SCAN, the best at each charge that the defect held. A relaxation stops, often at its first step in the second functional, once it is predicted to gain under 4 meV more in the first or 8 meV in the second, and that gain is counted. One that runs out of steps may have up to 50 meV left. The size correction (after Kumagai and Oba) uses a static permittivity of 17.4. That permittivity may not be converged.", "VASP then relaxed the perfect cell and seven of the defect's structures in HSE06, on the same lattice. The perfect cell's atoms hardly moved. The valence-band top is the perfect cell's highest level, moved by HSE06's own step from its k-point to the true top, and the gap of 0.9 eV is HSE06's by our DFT code. The step from the perfect cell's highest filled level to the valence-band top is 0.07 eV, by two HSE06 runs in our DFT code on r²SCAN's structures: the perfect supercell at its one k-point, and the crystal's own cell on a k-mesh. Having only one k-point shifts that level, usually downwards through the exact exchange, and counting the step from it cancels that error.", "A hybrid can put a charge's structures and spins in another order than r²SCAN does, and tends to favour bonds between anions. So any other one that r²SCAN had relaxed was to be repeated too, if by r²SCAN's differences of energy it would come within 0.5 eV of being stable in HSE06, or within 0.8 eV where it has more such bonds than r²SCAN's choice. That added one relaxation, at a charge of +4, but that changes none of the stable states. These states were compared only in the first supercell.", "With r²SCAN, VASP also relaxed the states that are stable or nearly so in a larger supercell, of 128 atoms whose images lie 13.3 Å apart, and corrected them likewise. That changed their energies by −0.07 eV at +2, +0.04 eV at +1, +0.02 eV at 0 and −0.02 eV at −2. HSE06 wasn't run in that cell, and its energies at those charges are given the same changes.", "As the Fermi level rises through the gap, the defect's charge seems to go from +3 to +2, then −2. (+3/+2) lies 0.18 eV above the valence-band top and 0.72 eV below the conduction-band bottom. (+2/−2) isn't settled: at a charge of 0, a further electron may well be held like the one before it, but this method can't show by how much. The charge of −2 may not be stable at all, since the state at a charge of 0 may lie lower.", "Counting from the valence-band top, the study from r²SCAN's energies, in the same gap, has (+2/−2) unsettled at 0.42 eV.", "At a charge of −2, its 6 nearest O (at first 2.35 Å away) move about 0.15 Å outwards. At a charge of +2, one O atom nearby moves 2.1 Å, into the empty site, and then has 2 O at 1.44 Å. At a charge of +3, with one unpaired electron and 85% of the atoms' spin on three O, one O atom nearby moves 2.7 Å, into the empty site, and then has 2 O at 1.34 Å.", "At a charge of 0 it can rearrange, but the best such structure that was found misses being stable by 0.62 eV where it comes nearest: one O atom nearby moves 1.0 Å towards the site, and then has 1 O at 1.53 Å, while one other O atom moves 0.9 Å towards the site.", "In HSE06 some of the charge is in a band at a charge of −1, so that state is left out.", "The defect's own relaxation in HSE06 gained 0.30 eV at +3, 0.07 eV at +2, 0.06 eV at +1, 0.04 eV at 0 and 0.00 eV at −2.", "The following capture's numbers are only for information, and aren't settled, since one of its two states isn't counted as stable. At a charge of +1 the defect can capture a hole from the valence-band top, which frees 0.59 eV. Its luminescence isn't settled, since the run at a charge of +2 with the atoms held didn't finish. This capture is at the level (+2/+1), 0.59 eV above the valence-band top and 0.31 eV below the conduction-band bottom. That isn't among the levels above, since the state at a charge of +1 misses being stable by 0.12 eV where it comes nearest. In that state, with one unpaired electron and 93% of the atoms' spin on two O, one O atom nearby moves 1.1 Å towards the site, and then has 1 O at 1.34 Å, while one other O atom moves 1.0 Å towards the site.", "At a charge of 0 or above, the vacancy's holes can bond the anions around it in many ways. So further starting structures brought those anions together, or moved one towards the empty site. The most promising new structures, if any, were also relaxed in r²SCAN, and count where it finds them clearly lower. A still lower one isn't ruled out. That near the valence-band top, and at so high a charge, (+3/+2) may not lie in the gap at all, given the error of the correction for the cell's size.", "These further numbers aren't settled. A state at a charge of +4 isn't counted, since a carrier is held only weakly or loosely, and a distortion that wasn't calculated might trap it. If it is counted, then by HSE06's own states, at +4, +3, +2, +1, 0, −1 and −2, (+2/−2) lies 0.43 eV below the conduction-band bottom, (+1/0) lies 0.08 eV inside the conduction band and the uncounted state at a charge of +4 misses being stable by 0.59 eV. The energy of so spread a hole depends on the cell. At its one k-point, the perfect crystal's highest filled level lies 0.07 eV below the valence-band top, and the hole gains up to 0.19 eV by exchange with itself.", "The remaining notes are on the crystal's structure and ground state.", "Learned potentials relaxed some other structures of this formula and put them higher, and DFT didn't calculate them, so one may still be lower."]}, "run_times": {"this_property": ["Our DFT code, r²SCAN single point, 2 runs (2 atoms): 4 s (7×7×7 k-mesh) and 4 s (11×11×11 k-mesh) on 4 vCPUs (AMD EPYC).", "Our DFT code, r²SCAN single point with band energies, 3 runs (2 atoms): from 6 s (10×10×10 k-mesh, bands at 5 k-points) to 7 s (10×10×10 k-mesh, bands at 146 k-points) on 4 vCPUs (Intel Xeon), summing to 19 s.", "Our DFT code, HSE06 single point (2 atoms, 8×8×8 k-mesh): 4 s on 16 vCPUs (AMD EPYC).", "Our DFT code, r²SCAN DFPT Γ-point phonons, permittivity and Born charges with their ground state (2 atoms, 10×10×10 k-mesh, further k-points of its own for the field's response): 27 s on 4 vCPUs (Intel Xeon).", "pydefect, finite-size charge corrections, 40 runs: 2 to 4 s each on 4 vCPUs, summing to 1.7 min.", "Our DFT code, HSE06 single point of the perfect supercell for the step to the valence-band top (54 atoms, 1 k-point): 12 s on 16 vCPUs (Intel Xeon).", "Our DFT code, HSE06 single point with band edges for the step to the valence-band top (2 atoms, 891 k-points): 7 s on 16 vCPUs (Intel Xeon).", "Its runs, timed or not, include those on the perfect crystal, and the semilocal search for the defect's structures."]}}